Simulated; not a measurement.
{"formula": "HfZr4C5", "space_group": "I4/mmm", "property": "plasma frequency and Fermi velocity", "method": {"name": "r²SCAN", "program": "The DFT code and BoltzTraP2 26.3.1", "known_error": "In our tests on 28 metals, its plasma frequencies missed the measured ones by 13% in the median and were mostly too high, most of all in the magnets Fe and FeSn, at 1.7 and 2.6 times the measured."}, "notes": ["BoltzTraP2 interpolated the bands from 7165 irreducible k-points. The sums over the Fermi surface are at 300 K, without spin–orbit coupling. The plasma frequency is Drude's, unscreened. All electrons are taken to have one mean free path λ, which isn't calculated. Correlations that make electrons heavier are left out."], "values": {"plasma_frequency_eV": 3.06, "rms_fermi_velocity_1e5_m_per_s": 6.05, "resistivity_times_mean_free_path_1e-16_ohm_m2": 34.3, "lowest_plasma_frequency_eV": 3.02, "highest_plasma_frequency_eV": 3.14, "resistivity_times_mean_free_path_along_best_axis_1e-16_ohm_m2": 31.2, "resistivity_times_mean_free_path_along_worst_axis_1e-16_ohm_m2": 36.1}, "structure": {"cell": {"a": 3.321, "c": 23.494}, "sites": [["Hf", "2a", 0, 0, 0], ["Zr", "4e", 0, 0, 0.1998], ["Zr", "4e", 0, 0, 0.4006], ["C", "2b", 0, 0, 0.5], ["C", "4e", 0, 0, 0.099], ["C", "4e", 0, 0, 0.3002]], "relaxed_in": "r²SCAN", "starting_structure": "a calculated one from the Alexandria database"}, "ground_state": {"method": "r²SCAN", "program": "dft", "energy_above_hull_meV_per_atom": 3, "magnetic_order": "none"}, "notes_on_the_results": {"notes": ["The plasma frequency is 3.02 eV in the ab plane and 3.14 along c, with a root mean square of 3.06.", "The resistivity times λ is 36.1 × 10⁻¹⁶ Ω m² in the ab plane and 31.2 along c, with a harmonic mean of 34.3."]}, "run_times": {"this_property": ["r²SCAN single point with band energies (10 atoms, 324 k-points, bands at 72 k-points): 12 s on 4 vCPUs (AMD EPYC).", "r²SCAN single point with band energies, 14 runs (10 atoms, 324 k-points): from 7 s (bands at 157 k-points) to 31 s (bands at 1,791 k-points) on 16 vCPUs (AMD EPYC), summing to 4.0 min.", "BoltzTraP2, band interpolation and Boltzmann transport, 5 runs (10 atoms, 12 bands): from 10 s (416 irreducible k-points) to 63 s (2,436 irreducible k-points) on 4 vCPUs (AMD EPYC), summing to 2.0 min.", "BoltzTraP2, band interpolation and Boltzmann transport (10 atoms, 12 bands, 7,165 irreducible k-points): 4.0 min on 32 vCPUs (Intel Xeon).", "Together these used 3.4 vCPU-hours."]}}